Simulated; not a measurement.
{"what": "Modifying a surface, as before an etch: O replaced by S, on bare monoclinic WO₃(001)", "coverage": "3 exchanges in the cell, which is 2.8 per nm², or 3/2 for each (1×1) cell of the unreconstructed face", "series": "The coverage changes, through 1, 2, 3, 4 and 6 in the cell.", "method": "Plane-wave PAW DFT in our DFT code, with a smooth cutoff centred on 570 eV, a Γ-centred 2×2 mesh, a dipole correction, and Gaussian smearing of 0.02 eV, extrapolated to zero. Slabs and gases were relaxed in r²SCAN+rVV10. RPBE, rev-vdW-DF2 and HSE06 are single points on the r²SCAN+rVV10 structures and lattice, and of those only rev-vdW-DF2 has dispersion. The cell keeps the untreated lattice, so a modified layer can be strained. Energies have no zero-point, thermal or spin–orbit terms, and none is a barrier. Each slab's energy had a search for lower electronic states, spin-polarised ones included (a lighter one in HSE06). Each gas is the lowest of a few shapes, in each functional's own lowest spin, which needn't be the measured ground state.", "starting_surface": "W₃₂O₉₆, over 108.5 Å². The slab was cut from the bulk crystal, with 4 layers of octahedra, of which the lowest 2 are held. Half of the outer W keep their upright O. Its back is bare and relaxed. The crystal's relaxed lattice is up to 2.5% from the measured one (Acta Cryst. B 25, 1420), and the slab's W planes lie 3 to 4% further apart than in that relaxed crystal.", "search": "Basin hopping with short anneals, on the learned potentials PET-MAD-XS and PET-MAD-S (1.6), which have no spin, tried 4,498 structures, with the added atoms on the surface, in its bonds and beneath it. The surface's own atoms could move, but none was added or lost beyond the exchange, which fixes only the net composition. A structure didn't count if a molecule had come off, if two like added atoms had bonded, if one lay among the held atoms, or if it stood over 6 Å above the starting top. DFT calculated 14 of them and relaxed 2, with PET-MAD-S choosing the optimiser's steps. The lowest in this cell needn't be the real surface's form, nor one that it can reach.", "known_errors": "This surface's values haven't been checked against measurements. On elemental metals, r²SCAN+rVV10 overbound 14 measured adatoms by a mean 12% of their bonds (0.41 eV), and RPBE erred by 5%. Against nine measured enthalpies of reactions among main-group gases, the bare electronic energies were off by a mean 2% (0.16 eV) in r²SCAN+rVV10, 8% in RPBE, 5% in rev-vdW-DF2 and 2% in HSE06. Against four of tungsten's fluorides, which also lack spin–orbit coupling, r²SCAN+rVV10 overbound by a mean 7% (0.9 eV). Removal energies haven't been checked against measurements, and aren't etch rates. They can jump by several eV between coverages, with how well the hole heals. Of about 1,600 whose remaining atoms another calculation also reached, a fifth were over 10% lower with the rest in its lowest known form. RPBE's removal energies can be far below the others'. In one test each on Si, TiN and HfO₂, relaxing the slabs in RPBE at its own volume raised them by 1, 5 and 19% (up to 0.65 eV), which closed under a fifth of that difference. A second search, twice as hard and from another seed, ended over 0.05 eV a cell above or below the first in 3 of 78 plain overlayers, and in 33 of 76 rebuilt layers. Those 33 differed by a median 3% of the mean reaction energy (0.04 eV), and four by over 10%. On the same structures and one k-point, VASP differed from our DFT code by a mean 0.7% in both 173 reaction energies (0.01 eV) and 100 removal energies (0.03 eV).", "lowest_structure_in_r²SCAN+rVV10": "The added atoms lie on the surface, and break none of its back bonds.", "reaction_energies_eV (negative is downhill)": [{"reaction": "O(surface) + H₂S(g) → S(surface) + H₂O(g)", "mean_from_the_starting_surface": {"r²SCAN+rVV10": 0.12, "RPBE": 0.2, "rev-vdW-DF2": 0.09, "HSE06": 0.13}, "methods_on_its_sign": "they agree", "mean_from_2_to_3_in_the_cell": {"r²SCAN+rVV10": 0.12, "RPBE": 0.2, "rev-vdW-DF2": 0.09, "HSE06": 0.14}}, {"reaction": "O(surface) + 1/2 S₂(g) → S(surface) + 1/2 O₂(g)", "mean_from_the_starting_surface": {"r²SCAN+rVV10": 1.78, "RPBE": 1.8, "rev-vdW-DF2": 1.74, "HSE06": 1.81}, "methods_on_its_sign": "they agree"}], "the_modified_layer": {"about": "All in r²SCAN+rVV10, as means over each group. For the surface's own atoms, two numbers are the values before and after the modification. Bonds are judged by distance. A back bond joins two of the starting surface's atoms, other than H and terminal groups, and counts as broken once it's 25% longer or another atom has gone into it. ICOHP (more negative for a stronger covalent bond, and not a bond energy) and the bond order ICOBI come from our DFT code's own, still provisional projection, and compare only between bonds of the same elements. Bader's charges are left out where their basins are in doubt. Löwdin's depend on the projection, and show only trends.", "added_atoms": [{"atoms": "3 S, bonded to 1 W", "height_over_those_Å": 2.08, "Bader_charge_e": -0.51, "Löwdin_charge_e": -0.16, "S–W": {"length_Å": 2.12, "ICOHP_eV": -8.48, "ICOBI": 2.0}}], "lowest_and_highest_added_atom_over_the_starting_top_Å": [0.42, 0.46], "mean_distance_to_the_nearest_like_added_atom_Å": {"S": 4.82}, "the_surface's_atoms": [{"atoms": "3 W, bonded to 1 S of the added atoms", "rise_Å": 0.02, "Bader_charge_e": [3.12, 2.8], "change_of_Löwdin_charge_e": -0.29, "back_bonds_an_atom": {"before": 5.0, "kept": 5.0}, "kept_back_bonds": {"to": "O", "length_Å": [2.007, 2.01], "ICOHP_eV": [-5.45, -5.47], "ICOBI": [0.652, 0.665]}}], "broken_back_bonds_in_the_cell": 0}, "levels_eV": {"about": "The edges are the highest filled and lowest empty levels on the mesh, from the vacuum over the top face. The whole slab's are often states of its untreated back, so the upper half's take only levels with a third or more of their weight above about the starting slab's middle, and can jump by 1 eV or more as a level crosses that share. They are a thin slab's, which may be surface states, and aren't the bulk's ionisation energy or electron affinity.", "edges": {"r²SCAN+rVV10": {"before": {"whole_slab": [-8.25, -6.91], "upper_half": [-8.25, -6.83]}, "after": {"whole_slab": [-7.5, -6.28], "upper_half": [-7.5, -6.23]}}, "HSE06": {"before": {"whole_slab": [-9.0, -6.79], "upper_half": [-9.0, -6.71]}, "after": {"whole_slab": [-7.96, -6.08], "upper_half": [-7.96, -6.03]}}}, "rise_of_the_vacuum_level_over_the_held_atoms'_potential": {"r²SCAN+rVV10": -0.62, "RPBE": -0.54, "rev-vdW-DF2": -0.65, "HSE06": -0.71}}, "other_structures": {"others_that_r²SCAN+rVV10_relaxed_to_within_0.01_to_0.2_eV_a_cell": 0, "some_with_other_sites_or_bonds (which needn't be the next lowest)": [{"r²SCAN+rVV10_energy_above_this_one_eV_a_cell": 0.88, "added_atoms": "3 S bonded to 1 W. Broken bonds of the surface's own: 1."}]}, "structure": {"about": "Relaxed in r²SCAN+rVV10, in Cartesian Å, and without its 96 deepest atoms.", "cell": [[10.416, 0.0, 0.0], [-0.042, 10.416, 0.0], [0.0, 0.0, 35.0]], "added": ["S 1.24 3.47 18.30", "S 1.59 8.26 18.26", "S 6.82 3.05 18.26"], "others": ["O 6.51 8.71 17.85", "W 1.59 3.58 16.22", "W 1.68 8.70 16.19", "W 6.91 3.49 16.19", "W 6.79 8.79 16.19", "O 8.09 4.93 16.15", "O 2.86 10.14 16.15", "O 8.04 10.20 16.14", "O 2.84 4.98 16.13", "O 8.24 7.51 16.07", "O 3.04 2.30 16.05", "O 5.41 4.71 16.04", "O 0.18 9.92 16.04", "O 5.36 9.95 15.70", "O 0.18 4.74 15.69", "O 3.04 7.49 15.65", "O 5.63 7.29 15.65", "O 8.27 2.28 15.64", "O 0.45 2.08 15.63", "O 5.61 2.12 15.55", "O 0.39 7.33 15.55", "W 4.28 6.06 15.43", "W 4.19 0.98 15.43", "W 9.38 6.18 15.42", "W 9.51 0.85 15.42", "O 7.14 8.82 13.88", "O 6.89 3.89 13.88", "O 1.66 9.10 13.88", "O 1.95 3.61 13.87"]}, "run_times": ["r²SCAN+rVV10 relaxation of the starting surface in our DFT code, with other functionals' single points (128 atoms): 674 s on 16 vCPUs (AMD EPYC).", "r²SCAN+rVV10 relaxations of a gas in our DFT code, with other functionals' single points, 4 runs (2 to 3 atoms): 143 to 800 s each on 8 vCPUs (AMD EPYC).", "relaxations with the treatment undone, on the learned potential PET-MAD-S (1.6): 202 s on 16 vCPUs (Intel Xeon 6975P-C).", "HSE06 single points in our DFT code, from r²SCAN+rVV10's states, 2 runs (128 atoms): 51 to 63 s each on one H100.", "basin hopping on the learned potentials PET-MAD-XS and PET-MAD-S (1.6), 2 runs (128 atoms): 1,352 to 1,473 s each on 16 vCPUs (AMD EPYC, Intel Xeon).", "r²SCAN+rVV10 relaxations of a coverage's candidates in our DFT code, with other functionals' single points (128 atoms): 2,161 s on 16 vCPUs (AMD EPYC)."]}